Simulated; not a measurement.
{"formula": "Cr4SnGeC2", "space_group": "P-6m2", "property": "Mössbauer parameters", "of": {"nucleus": "119Sn"}, "method": {"name": "r²SCAN", "program": "dft", "known_error": "In our tests its isomer shifts missed 27 measured ones by 0.12 mm/s on average, and its splittings were typically a quarter off, and too large for tin(II)."}, "notes": ["The parameters are for atoms at rest. Velocities are for the γ ray of 23.87 keV. The splitting has the sign of eQVzz, for the excited level's tabulated quadrupole moment Q of −132 mb (Stone, IAEA, INDC(NDS)-0833, 2021).", "The hyperfine field rests on the calculated magnetic order, leaves out its orbital and dipolar parts, and isn't given as a value. At Sb in Pd₂MnSb it was 15% too large (Phys. Rev. C 13, OSTI 7362589).", "The isomer shift is against CaSnO₃ or SnO₂, from the density at the nucleus by a straight line that is fitted to the measured shifts of 27 sites. How well it ranks similar crystals hasn't been tested.", "Spin–orbit coupling is left out, which can move the gradients at and beside Sn. In our tests it moved some heavy elements' by next to nothing, and Bi's in Bi₂Se₃ by over half.", "The gradients are those of the magnetic state, whose order, uneven filling of the orbitals or slight distortion can give a site a gradient or an asymmetry that the structure's symmetry forbids.", "The remaining notes are on the crystal's structure and ground state.", "r²SCAN puts the magnetic metals Cr, Fe and Co too low in energy beside many of their compounds, so one that has been made can seem unstable, most of all where that element is among its competing phases. r²SCAN puts grey tin, the reference for Sn, about 0.1 eV per atom too far below white tin, the metal (against the real difference in Mehl et al., arXiv:2010.07168). So a metal's formation energy can be about 0.1 eV too high for each Sn atom, as our fit to measured intermetallics also finds, with a wide scatter. That changes its energy above the hull only where elemental Sn is a competing phase.", "r²SCAN can give a metal moments that are too large, or that the real one lacks, and can choose the wrong order."], "structure": {"cell": {"a": 3.079, "c": 12.501}, "sites": [["Cr", "2g", 0, 0, 0.3424], ["Cr", "2h", "1/3", "2/3", 0.1826], ["Sn", "1a", 0, 0, 0], ["Ge", "1d", "1/3", "2/3", 0.5], ["C", "2i", "2/3", "1/3", 0.262]], "relaxed_in": "r²SCAN", "starting_structure": "a calculated one from the Open Quantum Materials Database"}, "values": {"sites": {"Sn": {"isomer_shift_mm_per_s": 2.0, "quadrupole_splitting_mm_per_s": 1.93, "Vzz_1e21_V_per_m2": -23.3, "asymmetry": 0, "Vzz_axis": "along c", "contact_hyperfine_field_T": null}}}, "ground_state": {"method": "r²SCAN", "program": "dft", "energy_above_hull_meV_per_atom": 22, "magnetic_order": "antiferromagnetic"}, "notes_on_the_results": {"notes": ["At Sn the calculation gives a contact hyperfine field of zero.", "By Löwdin's projections, Sn's valence shell holds 1.41 s and 2.84 p electrons, of which the p orbital along the axis of Vzz holds 1.19 electrons, and the two across it 0.83 each on average. These counts move charge from anions to cations, so they compare only between sites with like neighbours, and to about 0.03 electron. In our tests such counts followed large changes of a gradient, but not always those of about 10%. In a few test crystals an s electron was worth about +3.6 mm/s of shift, and a p electron −0.4."]}, "run_times": {"this_property": ["r²SCAN single point with electric field gradients, 2 runs (16 atoms, spin-polarised): 41 s (512 k-points) and 49 s (1,323 k-points) on 16 vCPUs (Intel Xeon).", "r²SCAN single point (16 atoms, 512 k-points, spin-polarised): 42 s on 16 vCPUs (Intel Xeon).", "Together these used 35 vCPU-minutes."]}}